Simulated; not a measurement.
{"fragment": "SiF", "formula": "SiF", "covered_by": "O*, 12 in the cell, or 10.7 a nm²", "face": "Mo(110)", "about": "Part of a network of reactions for the thermal atomic layer deposition of Mo on itself. The slab was cut from the crystal at rev-vdW-DF2's lattice (a = 3.149 Å), and is 6.7 Å thick, with its lowest 50% of atoms held. In rev-vdW-DF2's tests of this slab with Cl, CO and an adatom, a finer k-mesh than the energies' moved an energy of adsorption by up to 0.03 eV (1.5%), a wider cell (where the site was the same) by 0.02 eV (0.8%), and more held layers by 0.02 eV (0.9%), where the percentages are of those energies' mean size. ", "method": "Plane-wave PAW DFT in our DFT code. rev-vdW-DF2 made the structures and vibrations, from starts that learned potentials proposed, and r²SCAN+rVV10, optB88-vdW and RPBE are single points on those structures. optB88-vdW is close kin to rev-vdW-DF2, so their agreement shows little. RPBE has no dispersion, so it binds large fragments too weakly, to the slab and to each other. A star marks what is adsorbed. Energies are electronic, with no zero-point energy unless they say so. PET-MAD ran with D3 dispersion. The slab is Mo64, with its lowest 32 atoms held, in a cell of 1.12 nm² by 22.5 Å, with a dipole correction. Its k-mesh is 2×2 shifted for structures and 3×3 for energies, which are extrapolated from a Gaussian smearing of 0.2 eV. Each energy had a search for lower electronic states. rev-vdW-DF2's also tested for a magnet, and the other methods have spin only where it found one. In a bond or a structure the slab's atoms are marked (s) and the layer's (l), and z is from the slab's highest atom under the layer alone. Atoms count as bonded within 1.22 times the sum of their covalent radii plus 0.1 Å, and hollows of different stacking aren't told apart. Wavenumbers are with the slab held still, so by the reduced mass the stretch of a bond to one of its atoms is too low, by up to about half where that atom is much the lighter. The layer is held still too, so the stretch of a heavy atom's bond to one of its light atoms can be several times too low. The layer's copies are spectators, and whatever the equation names is added to them. Every structure has that same count, which stay whole on the slab but are arranged anew, and its energy is taken against the layer alone, as its own search arranged it, which needn't be the lowest way. What is added can squeeze the spectators into the rest of a small cell, which can cost more than on a wide face at this coverage. Only a metal atom that is added, bare or in a complex, may bond to spectators, and not if one of its ligands is their like. Any other bond to one counts as another species, and so as another step. Whether such a layer would form, or last at a process's temperature, isn't tested here.", "the_layer_alone_in_rev-vdW-DF2": {"copies_by_their_bonds": {"O to 3 Mo": 11, "O to 4 Mo": 1}}, "known_errors": ["Against 9 binding energies of H, O and small molecules on Ru, Rh and Ir, derived from measurements, the mean absolute error was 0.33 eV (29% of the mean size) in rev-vdW-DF2, 0.49 (43%) in r²SCAN+rVV10, 0.33 (29%) in optB88-vdW and 0.29 (25%) in RPBE. In rev-vdW-DF2, all of them were too strong. RPBE's error is mostly that of NH₃ and two alkanes, which it binds too weakly or not at all. In rev-vdW-DF2, 7 differences between them of over 0.2 eV (0.61 on average) were 25% off, and 100% had the right sign. So rev-vdW-DF2 missed our pass mark (0.2 eV and 25%, with differences under 50% off and 85% right in sign). Trends between faces are barely tested. No measured case had a halogen, a precursor or a large ligand, or was on Mo or a compound.", "That check is of clean faces. Among spectators only two values were checked, water's binding among O on Ru and CO's barrier to burning among O on Rh (with 0.44 of a layer, against the measured 0.5), and the mean absolute error was 0.18 eV (20% of the mean size) in rev-vdW-DF2, 0.33 (37%) in r²SCAN+rVV10, 0.18 (21%) in optB88-vdW and 0.27 (30%) in RPBE. These are too few for a pass.", "A lower arrangement may exist. A fragment that is no step's reactant has seldom had such a start.", "Of 161 random states and tops on covered faces, a search twice as long from another seed found one lower by over 0.1 eV for 29 (18%), by 1.12 eV at most, and only a higher one for 25. It found one for 1 of the 2 that had none.", "In 14 random cases with no spin in the narrower cells, VASP's r²SCAN+rVV10 gave the saddles' heights over their two ends within 0.008 eV of this program's on average (1.0% of their mean size), and 0.04 eV at worst."], "search": "The learned potential PET-MAD relaxed 72 starts, and then 32 changes to the lowest. Some were set aside, as it bonded to a spectator (28 starts). Another learned potential relaxed the lowest again. DFT relaxed 4 of the proposed structures.", "reaction": "HF(g) + SiH4(g) → SiF* + 2.5 H2(g)", "its_energy_eV": {"covered": {"rev-vdW-DF2": -2.05, "r²SCAN+rVV10": -2.14, "optB88-vdW": -1.95, "RPBE": -1.55, "range": "0.59 eV, 31% of their mean size (0.19 eV without RPBE)", "signs": "agree"}, "clean": {"rev-vdW-DF2": -2.66, "r²SCAN+rVV10": -2.83, "optB88-vdW": -2.61, "RPBE": -2.26}}, "rise_from_the_clean_face_eV": {"rev-vdW-DF2": 0.61, "r²SCAN+rVV10": 0.69, "optB88-vdW": 0.66, "RPBE": 0.71, "range": "0.10 eV, 15% of their mean size (0.08 eV without RPBE)", "signs": "agree"}, "in_rev-vdW-DF2": {"bonded": "Si to 4 Mo", "bonded_on_the_clean_face": "Si to 4 Mo", "bonds_to_the_slab_Å": {"Si2–Mo(s)": [2.47, 2.47, 2.64, 2.75]}, "own_bonds_Å": {"F1–Si2": 1.6}, "bader_charge_e": -0.14, "bader_charges_e": {"F1": -0.83, "Si2": 0.69}, "work_function_eV": {"the_layer_alone": 5.94, "with_it": 6.3}, "wavenumbers_cm-1": "93 101 208 264 279 885", "to_the_nearest_spectators_Å": ["Si2–O(l) 3.29", "Si2–O(l) 3.34", "Si2–O(l) 3.40"], "structure_Å": "F1 0.00 0.00 3.22; Si2 0.04 -0.03 1.62; Mo(s) -1.05 -1.33 -0.17; Mo(s) -1.81 1.27 0.04; Mo(s) 1.63 -1.16 -0.16; Mo(s) 0.91 1.44 -0.17; O(l) -2.42 -2.15 1.10; O(l) 1.39 2.98 1.08; O(l) -1.46 2.98 1.10"}, "run_times": ["a search for a fragment's layers with the learned potential PET-MAD (89 atoms): 1,288 s on 16 vCPUs (AMD EPYC).", "anneals by molecular dynamics, and relaxations with a learned potential, and not DFT (76 atoms): 125 s on one shared H100.", "relaxations with a learned potential, and not DFT, 2 runs (76 to 78 atoms): 1 to 2 s each on one shared H100.", "rev-vdW-DF2 relaxation of a slab in our DFT code, 9 runs (76 to 78 atoms): 40 to 160 s each on 16 vCPUs (AMD EPYC, Intel Xeon).", "rev-vdW-DF2 single point on a slab in our DFT code, with a search for lower electronic states, 3 runs (76 to 78 atoms): 17 to 329 s each on 16 vCPUs (AMD EPYC).", "a search for a fragment's poses with the learned potential PET-MAD (66 atoms): 55 s on 16 vCPUs (AMD EPYC).", "a search for a fragment's poses among spectators with the learned potential PET-MAD (78 atoms): 153 s on 16 vCPUs (AMD EPYC).", "r²SCAN+rVV10 single point on a slab in our DFT code, with a search for lower electronic states, 2 runs (76 to 78 atoms): 117 to 221 s each on 16 vCPUs (AMD EPYC).", "optB88-vdW single point on a slab in our DFT code, with a search for lower electronic states, 2 runs (76 to 78 atoms): 35 to 182 s each on 16 vCPUs (AMD EPYC, Intel Xeon).", "RPBE single point on a slab in our DFT code, with a search for lower electronic states, 2 runs (76 to 78 atoms): 31 to 77 s each on 16 vCPUs (AMD EPYC, Intel Xeon).", "rev-vdW-DF2 force constants of an adsorbate by finite differences in our DFT code (78 atoms): 674 s on 16 vCPUs (Intel Xeon)."]}